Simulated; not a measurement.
{"step": "HCl* → Cl* + H*", "covered_by": "O*, 12 in the cell, or 10.7 a nm²", "face": "Mo(110)", "about": "Part of a network of reactions for the thermal atomic layer deposition of Mo on itself. The slab was cut from the crystal at rev-vdW-DF2's lattice (a = 3.149 Å), and is 6.7 Å thick, with its lowest 50% of atoms held. In rev-vdW-DF2's tests of this slab with Cl, CO and an adatom, a finer k-mesh than the energies' moved an energy of adsorption by up to 0.03 eV (1.5%), a wider cell (where the site was the same) by 0.02 eV (0.8%), and more held layers by 0.02 eV (0.9%), where the percentages are of those energies' mean size. ", "method": "Plane-wave PAW DFT in our DFT code. rev-vdW-DF2 made the structures and vibrations, from starts that learned potentials proposed, and r²SCAN+rVV10, optB88-vdW and RPBE are single points on those structures. optB88-vdW is close kin to rev-vdW-DF2, so their agreement shows little. RPBE has no dispersion, so it binds large fragments too weakly, to the slab and to each other. A star marks what is adsorbed. Energies are electronic, with no zero-point energy unless they say so. PET-MAD ran with D3 dispersion. The slab is Mo64, with its lowest 32 atoms held, in a cell of 1.12 nm² by 22.5 Å, with a dipole correction. Its k-mesh is 2×2 shifted for structures and 3×3 for energies, which are extrapolated from a Gaussian smearing of 0.2 eV. Each energy had a search for lower electronic states. rev-vdW-DF2's also tested for a magnet, and the other methods have spin only where it found one. In a bond or a structure the slab's atoms are marked (s) and the layer's (l), and z is from the slab's highest atom under the layer alone. Atoms count as bonded within 1.22 times the sum of their covalent radii plus 0.1 Å, and hollows of different stacking aren't told apart. Wavenumbers are with the slab held still, so by the reduced mass the stretch of a bond to one of its atoms is too low, by up to about half where that atom is much the lighter. The layer is held still too, so the stretch of a heavy atom's bond to one of its light atoms can be several times too low. The layer's copies are spectators, and whatever the equation names is added to them. Every structure has that same count, which stay whole on the slab but are arranged anew, and its energy is taken against the layer alone, as its own search arranged it, which needn't be the lowest way. What is added can squeeze the spectators into the rest of a small cell, which can cost more than on a wide face at this coverage. Only a metal atom that is added, bare or in a complex, may bond to spectators, and not if one of its ligands is their like. Any other bond to one counts as another species, and so as another step. Whether such a layer would form, or last at a process's temperature, isn't tested here. Each reactant and product is at its lowest found, in a cell of its own with the whole layer.", "the_layer_alone_in_rev-vdW-DF2": {"copies_by_their_bonds": {"O to 3 Mo": 11, "O to 4 Mo": 1}}, "search": "The learned potential PET-MAD began 36 scans and 80 guesses with the bonds half made, tried tops in 144 further arrangements of the spectators, and refined the lowest. DFT tried 2 of its lowest paths, and a lower one may exist. Moves between sites, of the spectators too, are taken to be faster than the step.", "known_errors": ["Against 15 barriers of small molecules on Ru, Rh, Ir and NiAl, derived from measurements (three are those of functionals that match molecular beams, one of them RPBE), the mean absolute error was 0.41 eV (46% of the mean size) in rev-vdW-DF2, 0.50 (55%) in r²SCAN+rVV10, 0.35 (39%) in optB88-vdW and 0.16 (18%) in RPBE. On average rev-vdW-DF2 put the 7 from the gas 0.56 eV (77%) too low, the 5 splittings on the surface 0.29 eV (31%) too low and the 3 recombinations 0.28 eV (22%) too high. In rev-vdW-DF2, 29 differences between them of over 0.2 eV (0.87 on average) were 58% off, and 86% had the right sign. So rev-vdW-DF2 missed our pass mark (0.2 eV and 25%, with differences under 50% off and 85% right in sign). RPBE met it. Trends between faces are barely tested. No measured case had a halogen, a precursor or a large ligand, or was on Mo or a silicide.", "That check is of clean faces. Among spectators only two values were checked, water's binding among O on Ru and CO's barrier to burning among O on Rh (with 0.44 of a layer, against the measured 0.5), and the mean absolute error was 0.18 eV (20% of the mean size) in rev-vdW-DF2, 0.33 (37%) in r²SCAN+rVV10, 0.18 (21%) in optB88-vdW and 0.27 (30%) in RPBE. These are too few for a pass.", "A lower arrangement may exist. A fragment that is no step's reactant has seldom had such a start.", "Of 161 random states and tops on covered faces, a search twice as long from another seed found one lower by over 0.1 eV for 29 (18%), by 1.12 eV at most, and only a higher one for 25. It found one for 1 of the 2 that had none.", "In 14 random cases with no spin in the narrower cells, VASP's r²SCAN+rVV10 gave the saddles' heights over their two ends within 0.008 eV of this program's on average (1.0% of their mean size), and 0.04 eV at worst."], "outcome": "The top is a saddle that was converged on DFT's forces, with a negative curvature along its mode. DFT relaxations from its two sides gave the structures before and after it. Those could stop at 0.05 eV/Å, so either may be a shelf and no true minimum. The saddle's mode hardly changes the reacting Cl–H distance, so it's mainly another motion, such as a turn, a slide or an approach to the slab.", "top_above_the_reactants_eV": {"covered": {"rev-vdW-DF2": 0.31, "r²SCAN+rVV10": 0.34, "optB88-vdW": 0.34, "RPBE": 0.44, "range": "0.13 eV, 36% of their mean size (0.03 eV without RPBE)"}}, "top_above_the_free_molecule_eV": {"covered": {"rev-vdW-DF2": -0.19, "r²SCAN+rVV10": -0.22, "optB88-vdW": -0.19, "RPBE": 0.37, "range": "0.59 eV, 243% of their mean size (0.03 eV without RPBE)", "signs": "differ, but only by RPBE's"}}, "top_above_the_products_eV": {"covered": {"rev-vdW-DF2": 2.01, "r²SCAN+rVV10": 2.19, "optB88-vdW": 1.97, "RPBE": 1.82, "range": "0.37 eV, 19% of their mean size (0.22 eV without RPBE)"}}, "reaction_energy_eV": {"covered": {"rev-vdW-DF2": -1.71, "r²SCAN+rVV10": -1.84, "optB88-vdW": -1.63, "RPBE": -1.38, "range": "0.46 eV, 28% of their mean size (0.21 eV without RPBE)", "signs": "agree"}}, "rates": {"about": "By transition-state theory, at kT/h over the highest in free energy of the top and the two sides, with no tunnelling, diffusion or count of equivalent paths. Where two fragments meet, a constant is per site, and is to be multiplied by both coverages. The adsorbate's atoms vibrate harmonically on a rigid slab, with imaginary modes and those under 50 cm⁻¹ raised to that, which understates the entropy of what is loosely bound. They leave out the layer's own vibrations and the entropy of its arrangements.", "°C": [200, 300, 400], "forward": {"rev-vdW-DF2_zero_point_change_to_the_top_eV": -0.05, "rev-vdW-DF2_prefactor_over_the_top_at_300_°C_per_s": "4.1e+12", "log10_rate_constant_per_s": {"rev-vdW-DF2": [9.9, 10.4, 10.7], "r²SCAN+rVV10": [9.5, 10.0, 10.5], "optB88-vdW": [9.6, 10.1, 10.5], "RPBE": [8.4, 9.2, 9.7], "range": [1.5, 1.2, 1.0], "range_without_RPBE": [0.4, 0.4, 0.2]}}, "backward": {"rev-vdW-DF2_zero_point_change_to_the_top_eV": -0.04, "rev-vdW-DF2_prefactor_over_the_top_at_300_°C_per_s": "9.3e+13", "log10_rate_constant_per_s": {"rev-vdW-DF2": [-7.1, -3.3, -0.7], "r²SCAN+rVV10": [-9.0, -4.9, -2.0], "optB88-vdW": [-6.7, -3.0, -0.4], "RPBE": [-5.1, -1.7, 0.7], "range": [3.9, 3.2, 2.7], "range_without_RPBE": [2.3, 1.9, 1.6]}}, "from_the_gas": {"about": "Of an ideal gas that is trapped at every collision, and then either leaves or takes this step, on 15 sites a nm². It assumes a free way to where the path begins, which may be a ready hole in the layer, so the real chance may be orders of magnitude lower.", "collisions_per_site_and_s_at_10_Pa": [13000.0, 12000.0, 11000.0], "log10_chance_per_collision_if_the_way_in_is_free": {"rev-vdW-DF2": [-0.2, -0.3, -0.4], "r²SCAN+rVV10": [-0.1, -0.2, -0.3], "optB88-vdW": [-0.2, -0.3, -0.4], "RPBE": [-5.8, -5.0, -4.4], "range": [5.7, 4.8, 4.1], "range_without_RPBE": [0.1, 0.1, 0.1]}}}, "in_rev-vdW-DF2": {"apart": {"HCl*": "no bond to the slab", "Cl*": "Cl to 3 Mo", "H*": "H to 2 Mo"}, "along_the_path": {"before": {"eV_against_the_top_on_the_structures_mesh": -0.08, "parting_Cl1–H2_Å": 1.3, "bonded": "Cl to 1 Mo"}, "top": {"eV_against_the_top_on_the_structures_mesh": 0.0, "parting_Cl1–H2_Å": 1.35, "bonded": "Cl to 1 Mo"}, "after": {"eV_against_the_top_on_the_structures_mesh": -1.68, "parting_Cl1–H2_Å": 2.72, "bonded": "Cl to 3 Mo; H to 3 Mo"}}, "at_the_top": {"bonds_to_the_slab_Å": {"Cl1–Mo(s)": [2.87]}, "own_bonds_Å": {"Cl1–H2": 1.35}, "bader_charge_e": -0.02, "bader_charges_e": {"Cl1": -0.28, "H2": 0.26}, "work_function_eV": {"the_layer_alone": 5.94, "with_it": 5.73}, "wavenumbers_cm-1": "350i 52 78 121 399 2069", "to_the_nearest_spectators_Å": ["H2–O(l) 2.96", "H2–O(l) 3.07", "Cl1–O(l) 3.24"], "structure_Å": "Cl1 0.00 0.00 2.45; H2 -0.43 1.18 1.94; Mo(s) -1.31 -0.26 -0.10; O(l) 0.94 3.67 1.11; O(l) -1.79 3.80 1.12; O(l) -2.07 -1.93 0.87"}}, "notes": ["On the clean face's lowest proposed path DFT found no saddle, as it only falls towards the products, so there is no top to compare."], "doubts": ["The barrier to getting through the layer from the gas has no estimate here, and may be what limits this step.", "Some of these results are doubtful; see the notes after them."], "notes_on_the_results": {"doubts": ["In rev-vdW-DF2 2 of 6 starts of HCl* didn't stay as they were. The lowest of those became Cl* + H*, 1.02 eV below the given state, which may be short-lived."]}, "run_times": ["a search for a fragment's layers with the learned potential PET-MAD (89 atoms): 1,288 s on 16 vCPUs (AMD EPYC).", "anneals by molecular dynamics, and relaxations with a learned potential, and not DFT (76 atoms): 125 s on one shared H100.", "relaxations with a learned potential, and not DFT (76 atoms): 2 s on one shared H100.", "rev-vdW-DF2 relaxation of a slab in our DFT code, 5 runs (76 atoms): 40 to 182 s each on 16 vCPUs (AMD EPYC, Intel Xeon).", "rev-vdW-DF2 single point on a slab in our DFT code, with a search for lower electronic states, 3 runs (76 to 78 atoms): 17 to 425 s each on 16 vCPUs (AMD EPYC).", "a search for a fragment's poses with the learned potential PET-MAD (66 atoms): 84 s on 16 vCPUs (AMD EPYC).", "a search for a step's saddles with the learned potential PET-MAD, 2 runs (66 to 78 atoms): 232 to 2,959 s each on 16 vCPUs (AMD EPYC, Intel Xeon).", "a search for a fragment's poses among spectators with the learned potential PET-MAD (78 atoms): 538 s on 16 vCPUs (AMD EPYC).", "rev-vdW-DF2 search for a saddle and its ends in our DFT code, with the learned potential PET-MAD choosing the steps (78 atoms): 1,188 s on 16 vCPUs (Intel Xeon).", "r²SCAN+rVV10 single point on a slab in our DFT code, with a search for lower electronic states, 2 runs (76 to 78 atoms): 117 to 165 s each on 16 vCPUs (AMD EPYC).", "optB88-vdW single point on a slab in our DFT code, with a search for lower electronic states, 2 runs (76 to 78 atoms): 35 to 51 s each on 16 vCPUs (AMD EPYC).", "RPBE single point on a slab in our DFT code, with a search for lower electronic states, 2 runs (76 to 78 atoms): 31 to 57 s each on 16 vCPUs (AMD EPYC, Intel Xeon).", "rev-vdW-DF2 force constants of an adsorbate by finite differences in our DFT code (78 atoms): 166 s on 16 vCPUs (AMD EPYC)."]}